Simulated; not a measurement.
{"material": "amorphous B₀.₈Ti₀.₂O₁.₆ on 4H-SiC", "family": "amorphous insulators on GaN and silicon carbide", "design": {"channel": "4H-SiC", "host": "B", "guest": "Ti", "share": 0.2, "nitrogen": 0}, "what": "one periodic stack of amorphous B₀.₈Ti₀.₂O₁.₆ and 4H-SiC(0001), with two interfaces", "formula": "Ti9B36C120H24O84Si120", "method": "Quenched from the melt with the learned potential PET-MAD, and partly relaxed in r²SCAN with the channel's inner planes held. The barriers use this stack's line-up, HSE06 edges for the channel, and dielectric-dependent PBE0 edges for the vibrating glass. The channel is two mirrored halves, whose backs are capped with hydrogen and face each other across a gap.", "check_against_measurements": {"summary": "Barriers for holes were compared with 18 photoemission values from three groups, mostly of simple oxides on GaN. A change of insulator within one group's values was 0.63 eV off, against 1.03 eV for predicting no change, but among the metal oxides alone it was hardly better than predicting no change. Barriers for electrons failed the same check (1.6 eV off, no better than no change), and oxynitrides, the interface's own dipole and the other properties are unchecked.", "properties": {"barrier for holes": {"bar": "missed, with an error in a change of 0.63 eV, where 0.5 was allowed and predicting no change gives 1.03", "least_change_taken_as_resolved": "0.65 eV"}}, "failed": {"barrier for electrons": "an error in a change of 1.63 eV, against a bar of 0.50 and 1.60 for predicting no change"}}, "known_limit": "Against 12 measured cases on GaN and SiC, ten of this method's conduction edges were within about 0.8 eV, as often high as low. MgO's was about 3 eV too low, and that of an oxide of Al and Ti 1.5 eV too high. So a change in the barrier for electrons between insulators was no better than predicting none.", "caveats": ["By our own rule, a cell is partly crystallised if its cations' strongest Bragg peak is over half a perfect crystal's. Glassy ones have 0.15 to 0.4 of it, and some lie between.", "The hybrid's gaps of these glasses can miss those of real films by about 2 eV either way. Silica's is 9.9 eV against a measured 8.9 (Afanas'ev and Stesmans, 2000), and MgO's barriers on GaN are 2.3 eV for holes and 0.1 for electrons, against a measured 1.2 and 2.8 (Supardan and colleagues, 2019)."], "quench_ps": 13.8, "partly_crystallised": false, "strongest_bragg_peak_of_the_cations": 0.176, "barriers_ev": {"electrons": 1.839, "holes": 2.408}, "r2scan_gap_at_one_k_point_ev": 1.967, "largest_force_left_ev_angstrom": 0.12, "structure_from_learned_potential": {"lattice_angstrom": [[9.228, 5.328, 0.0], [-9.228, 5.328, 0.0], [0.0, 0.0, 48.557]], "sites_fractional": [["Si", 0.9976, 0.5039, 0.5634], ["Si", 0.1582, 0.8323, 0.5644], ["Si", 0.9953, 0.9975, 0.5661], ["Si", 0.1668, 0.3371, 0.5638], ["Si", 0.3304, 0.6748, 0.5655], ["Si", 0.3243, 0.162, 0.5659], ["Si", 0.5003, 0.5026, 0.5633], ["Si", 0.668, 0.8373, 0.5653], ["Si", 0.5008, 0.0077, 0.5668], ["Si", 0.6632, 0.3362, 0.5619], ["Si", 0.8257, 0.666, 0.5625], ["Si", 0.8363, 0.1733, 0.5636], ["C", 0.1638, 0.669, 0.551], ["C", 0.3314, 0.9997, 0.5526], ["C", 0.1615, 0.1659, 0.5522], ["C", 0.3334, 0.5059, 0.5523], ["C", 0.501, 0.8397, 0.5533], ["C", 0.4924, 0.3307, 0.5515], ["C", 0.6629, 0.67, 0.5501], ["C", 0.8338, 0.0046, 0.5522], ["C", 0.6669, 0.1689, 0.5516], ["C", 0.8307, 0.502, 0.5503], ["C", 0.9934, 0.8334, 0.551], ["C", 0.0007, 0.3378, 0.551], ["Si", 0.1663, 0.6672, 0.5125], ["Si", 0.3335, 0.9999, 0.5132], ["Si", 0.1656, 0.166, 0.513], ["Si", 0.3336, 0.5016, 0.5129], ["Si", 0.5001, 0.8348, 0.5134], ["Si", 0.4978, 0.3322, 0.5125], ["Si", 0.666, 0.6676, 0.512], ["Si", 0.8338, 0.0007, 0.5129], ["Si", 0.6662, 0.1661, 0.5125], ["Si", 0.8333, 0.5006, 0.5119], ["Si", 0.9989, 0.8337, 0.5124], ["Si", 0.0002, 0.3339, 0.5123], ["C", 0.1667, 0.5, 0.4997], ["C", 0.3333, 0.8333, 0.4997], ["C", 0.1667, 1.0, 0.4997], ["C", 0.3333, 0.3333, 0.4997], ["C", 0.5, 0.6667, 0.4997], ["C", 0.5, 0.1667, 0.4997], ["C", 0.6667, 0.5, 0.4997], ["C", 0.8333, 0.8333, 0.4997], ["C", 0.6667, 1.0, 0.4997], ["C", 0.8333, 0.3333, 0.4997], ["C", 0.0, 0.6667, 0.4997], ["C", 0.0, 0.1667, 0.4997], ["Si", 0.1667, 0.5, 0.4607], ["Si", 0.3333, 0.8333, 0.4607], ["Si", 0.1667, 1.0, 0.4607], ["Si", 0.3333, 0.3333, 0.4607], ["Si", 0.5, 0.6667, 0.4607], ["Si", 0.5, 0.1667, 0.4607], ["Si", 0.6667, 0.5, 0.4607], ["Si", 0.8333, 0.8333, 0.4607], ["Si", 0.6667, 1.0, 0.4607], ["Si", 0.8333, 0.3333, 0.4607], ["Si", 0.0, 0.6667, 0.4607], ["Si", 0.0, 0.1667, 0.4607], ["C", 0.1667, 0.6667, 0.4477], ["C", 0.3333, 0.0, 0.4477], ["C", 0.1667, 0.1667, 0.4477], ["C", 0.3333, 0.5, 0.4477], ["C", 0.5, 0.8333, 0.4477], ["C", 0.5, 0.3333, 0.4477], ["C", 0.6667, 0.6667, 0.4477], ["C", 0.8333, 0.0, 0.4477], ["C", 0.6667, 0.1667, 0.4477], ["C", 0.8333, 0.5, 0.4477], ["C", 0.0, 0.8333, 0.4477], ["C", 0.0, 0.3333, 0.4477], ["Si", 0.1667, 0.6667, 0.4088], ["Si", 0.3333, 0.0, 0.4088], ["Si", 0.1667, 0.1667, 0.4088], ["Si", 0.3333, 0.5, 0.4088], ["Si", 0.5, 0.8333, 0.4088], ["Si", 0.5, 0.3333, 0.4088], ["Si", 0.6667, 0.6667, 0.4088], ["Si", 0.8333, 0.0, 0.4088], ["Si", 0.6667, 0.1667, 0.4088], ["Si", 0.8333, 0.5, 0.4088], ["Si", 0.0, 0.8333, 0.4088], ["Si", 0.0, 0.3333, 0.4088], ["C", 1.0, 0.5, 0.396], ["C", 0.1667, 0.8333, 0.396], ["C", 0.0, 0.0, 0.396], ["C", 0.1667, 0.3333, 0.396], ["C", 0.3333, 0.6667, 0.396], ["C", 0.3333, 0.1667, 0.396], ["C", 0.5, 0.5, 0.396], ["C", 0.6667, 0.8333, 0.396], ["C", 0.5, 1.0, 0.396], ["C", 0.6667, 0.3333, 0.396], ["C", 0.8333, 0.6667, 0.396], ["C", 0.8333, 0.1667, 0.396], ["Si", 1.0, 0.5, 0.357], ["Si", 0.1667, 0.8333, 0.357], ["Si", 0.0, 0.0, 0.357], ["Si", 0.1667, 0.3333, 0.357], ["Si", 0.3333, 0.6667, 0.357], ["Si", 0.3333, 0.1667, 0.357], ["Si", 0.5, 0.5, 0.357], ["Si", 0.6667, 0.8333, 0.357], ["Si", 0.5, 1.0, 0.357], ["Si", 0.6667, 0.3333, 0.357], ["Si", 0.8333, 0.6667, 0.357], ["Si", 0.8333, 0.1667, 0.357], ["C", 0.1667, 0.6667, 0.344], ["C", 0.3333, 0.0, 0.344], ["C", 0.1667, 0.1667, 0.344], ["C", 0.3333, 0.5, 0.344], ["C", 0.5, 0.8333, 0.344], ["C", 0.5, 0.3333, 0.344], ["C", 0.6667, 0.6667, 0.344], ["C", 0.8333, 0.0, 0.344], ["C", 0.6667, 0.1667, 0.344], ["C", 0.8333, 0.5, 0.344], ["C", 0.0, 0.8333, 0.344], ["C", 0.0, 0.3333, 0.344], ["H", 0.1667, 0.6667, 0.3219], ["H", 0.3333, 0.0, 0.3219], ["H", 0.1667, 0.1667, 0.3219], ["H", 0.3333, 0.5, 0.3219], ["H", 0.5, 0.8333, 0.3219], ["H", 0.5, 0.3333, 0.3219], ["H", 0.6667, 0.6667, 0.3219], ["H", 0.8333, 0.0, 0.3219], ["H", 0.6667, 0.1667, 0.3219], ["H", 0.8333, 0.5, 0.3219], ["H", 0.0, 0.8333, 0.3219], ["H", 0.0, 0.3333, 0.3219], ["Si", 0.0031, 0.5008, 0.0001], ["Si", 0.1631, 0.8234, 0.9981], ["Si", 0.006, 0.0025, 0.9994], ["Si", 0.1675, 0.3333, 0.0019], ["Si", 0.3319, 0.6714, 0.0025], ["Si", 0.327, 0.1636, 0.0002], ["Si", 0.4863, 0.4989, 0.9982], ["Si", 0.667, 0.8318, 0.9984], ["Si", 0.4989, 0.9995, 0.0071], ["Si", 0.6658, 0.3384, 0.9994], ["Si", 0.8316, 0.6673, 0.9996], ["Si", 0.8337, 0.1679, 0.999], ["C", 0.1642, 0.6655, 0.0148], ["C", 0.33, 0.9966, 0.0123], ["C", 0.166, 0.1663, 0.0145], ["C", 0.3303, 0.5027, 0.0145], ["C", 0.5047, 0.836, 0.0139], ["C", 0.4956, 0.3336, 0.0112], ["C", 0.6607, 0.663, 0.0116], ["C", 0.8342, 0.9996, 0.0111], ["C", 0.6663, 0.1692, 0.0123], ["C", 0.8336, 0.5005, 0.0125], ["C", 0.0004, 0.8331, 0.0121], ["C", 0.9978, 0.3311, 0.0129], ["Si", 0.1653, 0.666, 0.0524], ["Si", 0.3317, 0.9989, 0.0522], ["Si", 0.1664, 0.1666, 0.0524], ["Si", 0.3329, 0.5003, 0.0525], ["Si", 0.5013, 0.8334, 0.0529], ["Si", 0.4992, 0.3344, 0.0511], ["Si", 0.6653, 0.6658, 0.0511], ["Si", 0.834, 0.9998, 0.051], ["Si", 0.6674, 0.1679, 0.0523], ["Si", 0.8337, 0.5007, 0.0515], ["Si", 0.0001, 0.8329, 0.0512], ["Si", 0.9998, 0.333, 0.0518], ["C", 0.1667, 0.5, 0.0647], ["C", 0.3333, 0.8333, 0.0647], ["C", 0.1667, 1.0, 0.0647], ["C", 0.3333, 0.3333, 0.0647], ["C", 0.5, 0.6667, 0.0647], ["C", 0.5, 0.1667, 0.0647], ["C", 0.6667, 0.5, 0.0647], ["C", 0.8333, 0.8333, 0.0647], ["C", 0.6667, 1.0, 0.0647], ["C", 0.8333, 0.3333, 0.0647], ["C", 0.0, 0.6667, 0.0647], ["C", 0.0, 0.1667, 0.0647], ["Si", 0.1667, 0.5, 0.1037], ["Si", 0.3333, 0.8333, 0.1037], ["Si", 0.1667, 1.0, 0.1037], ["Si", 0.3333, 0.3333, 0.1037], ["Si", 0.5, 0.6667, 0.1037], ["Si", 0.5, 0.1667, 0.1037], ["Si", 0.6667, 0.5, 0.1037], ["Si", 0.8333, 0.8333, 0.1037], ["Si", 0.6667, 1.0, 0.1037], ["Si", 0.8333, 0.3333, 0.1037], ["Si", 0.0, 0.6667, 0.1037], ["Si", 0.0, 0.1667, 0.1037], ["C", 0.1667, 0.6667, 0.1167], ["C", 0.3333, 0.0, 0.1167], ["C", 0.1667, 0.1667, 0.1167], ["C", 0.3333, 0.5, 0.1167], ["C", 0.5, 0.8333, 0.1167], ["C", 0.5, 0.3333, 0.1167], ["C", 0.6667, 0.6667, 0.1167], ["C", 0.8333, 0.0, 0.1167], ["C", 0.6667, 0.1667, 0.1167], ["C", 0.8333, 0.5, 0.1167], ["C", 0.0, 0.8333, 0.1167], ["C", 0.0, 0.3333, 0.1167], ["Si", 0.1667, 0.6667, 0.1556], ["Si", 0.3333, 0.0, 0.1556], ["Si", 0.1667, 0.1667, 0.1556], ["Si", 0.3333, 0.5, 0.1556], ["Si", 0.5, 0.8333, 0.1556], ["Si", 0.5, 0.3333, 0.1556], ["Si", 0.6667, 0.6667, 0.1556], ["Si", 0.8333, 0.0, 0.1556], ["Si", 0.6667, 0.1667, 0.1556], ["Si", 0.8333, 0.5, 0.1556], ["Si", 0.0, 0.8333, 0.1556], ["Si", 0.0, 0.3333, 0.1556], ["C", 1.0, 0.5, 0.1684], ["C", 0.1667, 0.8333, 0.1684], ["C", 0.0, 0.0, 0.1684], ["C", 0.1667, 0.3333, 0.1684], ["C", 0.3333, 0.6667, 0.1684], ["C", 0.3333, 0.1667, 0.1684], ["C", 0.5, 0.5, 0.1684], ["C", 0.6667, 0.8333, 0.1684], ["C", 0.5, 1.0, 0.1684], ["C", 0.6667, 0.3333, 0.1684], ["C", 0.8333, 0.6667, 0.1684], ["C", 0.8333, 0.1667, 0.1684], ["Si", 1.0, 0.5, 0.2074], ["Si", 0.1667, 0.8333, 0.2074], ["Si", 0.0, 0.0, 0.2074], ["Si", 0.1667, 0.3333, 0.2074], ["Si", 0.3333, 0.6667, 0.2074], ["Si", 0.3333, 0.1667, 0.2074], ["Si", 0.5, 0.5, 0.2074], ["Si", 0.6667, 0.8333, 0.2074], ["Si", 0.5, 1.0, 0.2074], ["Si", 0.6667, 0.3333, 0.2074], ["Si", 0.8333, 0.6667, 0.2074], ["Si", 0.8333, 0.1667, 0.2074], ["C", 0.1667, 0.6667, 0.2204], ["C", 0.3333, 0.0, 0.2204], ["C", 0.1667, 0.1667, 0.2204], ["C", 0.3333, 0.5, 0.2204], ["C", 0.5, 0.8333, 0.2204], ["C", 0.5, 0.3333, 0.2204], ["C", 0.6667, 0.6667, 0.2204], ["C", 0.8333, 0.0, 0.2204], ["C", 0.6667, 0.1667, 0.2204], ["C", 0.8333, 0.5, 0.2204], ["C", 0.0, 0.8333, 0.2204], ["C", 0.0, 0.3333, 0.2204], ["H", 0.1667, 0.6667, 0.2424], ["H", 0.3333, 0.0, 0.2424], ["H", 0.1667, 0.1667, 0.2424], ["H", 0.3333, 0.5, 0.2424], ["H", 0.5, 0.8333, 0.2424], ["H", 0.5, 0.3333, 0.2424], ["H", 0.6667, 0.6667, 0.2424], ["H", 0.8333, 0.0, 0.2424], ["H", 0.6667, 0.1667, 0.2424], ["H", 0.8333, 0.5, 0.2424], ["H", 0.0, 0.8333, 0.2424], ["H", 0.0, 0.3333, 0.2424], ["B", 0.1375, 0.0937, 0.6807], ["O", 0.3045, 0.8117, 0.7201], ["O", 0.6755, 0.394, 0.7862], ["B", 0.7602, 0.6287, 0.9416], ["O", 0.5836, 0.3101, 0.6836], ["O", 0.5381, 0.159, 0.6442], ["O", 0.145, 0.7153, 0.8163], ["O", 0.5242, 0.0463, 0.6008], ["O", 0.2962, 0.6353, 0.768], ["Ti", 0.2852, 0.7276, 0.6344], ["O", 0.6984, 0.6979, 0.9289], ["O", 0.5064, 0.9086, 0.6412], ["B", 0.652, 0.8194, 0.7961], ["B", 0.2181, 0.2335, 0.7247], ["B", 0.656, 0.586, 0.6094], ["B", 0.5001, 0.8197, 0.8985], ["O", 0.7585, 0.5129, 0.9291], ["O", 0.6654, 0.3404, 0.5954], ["O", 0.1572, 0.3095, 0.7355], ["B", 0.959, 0.2204, 0.8851], ["B", 0.5767, 0.19, 0.6737], ["Ti", 0.9367, 0.7984, 0.6812], ["B", 0.8876, 0.1751, 0.6251], ["O", 0.7647, 0.6291, 0.7674], ["O", 0.7251, 0.0665, 0.9239], ["O", 0.6682, 0.3442, 0.9662], ["Ti", 0.7075, 0.2531, 0.6221], ["O", 0.4201, 0.8795, 0.7831], ["O", 0.1309, 0.8297, 0.5969], ["O", 0.4436, 0.4977, 0.965], ["O", 0.6026, 0.9389, 0.8842], ["O", 0.2669, 0.3173, 0.8195], ["O", 0.9892, 0.5, 0.5965], ["B", 0.1416, 0.1899, 0.9074], ["O", 0.5943, 0.1683, 0.808], ["O", 0.1736, 0.3469, 0.597], ["O", 0.32, 0.6991, 0.5982], ["Ti", 0.1836, 0.6403, 0.9466], ["O", 0.356, 0.8979, 0.8385], ["B", 0.7454, 0.3936, 0.9418], ["O", 0.2843, 0.771, 0.6771], ["O", 0.2441, 0.2964, 0.8909], ["O", 0.988, 0.9808, 0.6003], ["O", 0.344, 0.7027, 0.9703], ["O", 0.2835, 0.5214, 0.7078], ["O", 0.3078, 0.4834, 0.8584], ["O", 0.188, 0.3371, 0.9688], ["B", 0.2041, 0.3741, 0.8743], ["O", 0.0715, 0.7645, 0.6981], ["B", 0.2014, 0.7799, 0.6992], ["B", 0.3877, 0.8019, 0.6987], ["O", 0.3129, 0.9345, 0.6328], ["B", 0.226, 0.7193, 0.888], ["O", 0.7686, 0.6485, 0.6939], ["O", 0.4428, 0.5022, 0.6751], ["O", 0.1572, 0.7197, 0.8645], ["O", 0.0101, 0.9851, 0.6921], ["O", 0.8277, 0.6738, 0.9666], ["B", 0.1576, 0.3107, 0.6238], ["O", 0.825, 0.1767, 0.9661], ["O", 0.6886, 0.4313, 0.7376], ["O", 0.9634, 0.7561, 0.7983], ["Ti", 0.6391, 0.9554, 0.6682], ["B", 0.0606, 0.7084, 0.7948], ["O", 0.293, 0.136, 0.5992], ["O", 0.0712, 0.6489, 0.7703], ["B", 0.8323, 0.7291, 0.788], ["O", 0.0377, 0.0225, 0.9661], ["O", 0.8438, 0.195, 0.5984], ["O", 0.1015, 0.4977, 0.7393], ["B", 0.1585, 0.6006, 0.7598], ["Ti", 0.6304, 0.4701, 0.7059], ["B", 0.3015, 0.4551, 0.9547], ["B", 0.3559, 0.4937, 0.6534], ["O", 0.3667, 0.7501, 0.8875], ["O", 0.2601, 0.5131, 0.9349], ["O", 0.5252, 0.5076, 0.5968], ["O", 0.447, 0.1851, 0.774], ["O", 0.7706, 0.8963, 0.6575], ["O", 0.0217, 0.5079, 0.9669], ["Ti", 0.164, 0.9825, 0.6221], ["B", 0.6312, 0.7696, 0.9389], ["O", 0.1852, 0.1243, 0.9258], ["O", 0.1513, 0.6828, 0.9123], ["O", 0.9696, 0.8209, 0.6435], ["O", 0.6147, 0.1009, 0.6859], ["O", 0.0215, 0.2181, 0.6343], ["Ti", 0.5076, 0.9727, 0.8142], ["B", 0.9774, 0.5168, 0.6241], ["O", 0.817, 0.1624, 0.8792], ["O", 0.774, 0.1314, 0.6423], ["O", 0.284, 0.1799, 0.7412], ["O", 0.2998, 0.1414, 0.9671], ["B", 0.4003, 0.5042, 0.7016], ["O", 0.7742, 0.8081, 0.7981], ["B", 0.3358, 0.4509, 0.8336], ["O", 0.7926, 0.3105, 0.9294], ["B", 0.4219, 0.7566, 0.7753], ["O", 0.1658, 0.8016, 0.9655], ["O", 0.7935, 0.649, 0.5961], ["O", 0.3896, 0.3727, 0.7742], ["B", 0.5739, 0.2502, 0.7893], ["O", 0.063, 0.3413, 0.872], ["O", 0.1828, 0.0803, 0.655], ["B", 0.3676, 0.4056, 0.7994], ["B", 0.1708, 0.0948, 0.953], ["O", 0.6693, 0.6359, 0.6352], ["O", 0.6584, 0.8289, 0.9652], ["O", 0.6338, 0.9045, 0.8154], ["B", 0.7147, 0.0565, 0.8957], ["O", 0.4377, 0.5378, 0.8139], ["O", 0.2187, 0.2133, 0.6967], ["O", 0.8502, 0.417, 0.6371], ["O", 0.4794, 0.4844, 0.721], ["B", 0.7099, 0.4851, 0.7641], ["B", 0.2197, 0.7803, 0.8397], ["B", 0.7827, 0.1863, 0.9399], ["O", 0.5495, 0.7533, 0.7757], ["B", 0.1817, 0.4434, 0.7279], ["O", 0.5325, 0.7785, 0.9227], ["B", 0.3716, 0.2447, 0.7633], ["B", 0.4627, 0.0069, 0.6291], ["O", 0.0898, 0.6146, 0.6391], ["Ti", 0.8077, 0.8271, 0.6266], ["O", 0.6908, 0.8437, 0.5984], ["O", 0.9992, 0.1518, 0.9046], ["O", 0.3505, 0.6121, 0.6462], ["O", 0.5213, 0.8243, 0.6955], ["O", 0.2695, 0.3626, 0.6416]]}, "structure_after_r2scan": {"lattice_angstrom": [[9.228, 5.328, 0.0], [-9.228, 5.328, 0.0], [0.0, 0.0, 48.557]], "sites_fractional": [["Si", 0.9998, 0.5012, 0.5632], ["Si", 0.1609, 0.8288, 0.5637], ["Si", 0.9981, 0.9946, 0.5659], ["Si", 0.1683, 0.3341, 0.5639], ["Si", 0.3323, 0.6707, 0.5646], ["Si", 0.3266, 0.1588, 0.5657], ["Si", 0.5026, 0.5002, 0.5635], ["Si", 0.6708, 0.8345, 0.5654], ["Si", 0.5026, 0.0036, 0.5664], ["Si", 0.6652, 0.3335, 0.5622], ["Si", 0.8282, 0.6634, 0.5621], ["Si", 0.8374, 0.1706, 0.5635], ["C", 0.1655, 0.6659, 0.5507], ["C", 0.3335, 0.9972, 0.5522], ["C", 0.1639, 0.1641, 0.5523], ["C", 0.335, 0.5024, 0.5523], ["C", 0.5032, 0.8366, 0.5531], ["C", 0.4946, 0.3286, 0.5517], ["C", 0.6647, 0.6675, 0.5501], ["C", 0.8357, 0.0024, 0.5523], ["C", 0.6682, 0.1667, 0.5515], ["C", 0.8327, 0.4994, 0.5503], ["C", 0.9958, 0.831, 0.5507], ["C", 0.0023, 0.3352, 0.5511], ["Si", 0.1665, 0.6666, 0.5123], ["Si", 0.3338, 0.9994, 0.5131], ["Si", 0.1658, 0.1656, 0.513], ["Si", 0.3339, 0.5008, 0.5129], ["Si", 0.5008, 0.8343, 0.5134], ["Si", 0.4981, 0.3318, 0.5126], ["Si", 0.6661, 0.6672, 0.5121], ["Si", 0.8341, 0.0004, 0.513], ["Si", 0.6665, 0.1659, 0.5125], ["Si", 0.8335, 0.5002, 0.5119], ["Si", 0.999, 0.8331, 0.5123], ["Si", 0.0005, 0.3335, 0.5123], ["C", 0.1667, 0.5, 0.4997], ["C", 0.3333, 0.8333, 0.4997], ["C", 0.1667, 1.0, 0.4997], ["C", 0.3333, 0.3333, 0.4997], ["C", 0.5, 0.6667, 0.4997], ["C", 0.5, 0.1667, 0.4997], ["C", 0.6667, 0.5, 0.4997], ["C", 0.8333, 0.8333, 0.4997], ["C", 0.6667, 1.0, 0.4997], ["C", 0.8333, 0.3333, 0.4997], ["C", 0.0, 0.6667, 0.4997], ["C", 0.0, 0.1667, 0.4997], ["Si", 0.1667, 0.5, 0.4607], ["Si", 0.3333, 0.8333, 0.4607], ["Si", 0.1667, 1.0, 0.4607], ["Si", 0.3333, 0.3333, 0.4607], ["Si", 0.5, 0.6667, 0.4607], ["Si", 0.5, 0.1667, 0.4607], ["Si", 0.6667, 0.5, 0.4607], ["Si", 0.8333, 0.8333, 0.4607], ["Si", 0.6667, 1.0, 0.4607], ["Si", 0.8333, 0.3333, 0.4607], ["Si", 0.0, 0.6667, 0.4607], ["Si", 0.0, 0.1667, 0.4607], ["C", 0.1667, 0.6667, 0.4477], ["C", 0.3333, 0.0, 0.4477], ["C", 0.1667, 0.1667, 0.4477], ["C", 0.3333, 0.5, 0.4477], ["C", 0.5, 0.8333, 0.4477], ["C", 0.5, 0.3333, 0.4477], ["C", 0.6667, 0.6667, 0.4477], ["C", 0.8333, 0.0, 0.4477], ["C", 0.6667, 0.1667, 0.4477], ["C", 0.8333, 0.5, 0.4477], ["C", 0.0, 0.8333, 0.4477], ["C", 0.0, 0.3333, 0.4477], ["Si", 0.1667, 0.6667, 0.4088], ["Si", 0.3333, 0.0, 0.4088], ["Si", 0.1667, 0.1667, 0.4088], ["Si", 0.3333, 0.5, 0.4088], ["Si", 0.5, 0.8333, 0.4088], ["Si", 0.5, 0.3333, 0.4088], ["Si", 0.6667, 0.6667, 0.4088], ["Si", 0.8333, 0.0, 0.4088], ["Si", 0.6667, 0.1667, 0.4088], ["Si", 0.8333, 0.5, 0.4088], ["Si", 0.0, 0.8333, 0.4088], ["Si", 0.0, 0.3333, 0.4088], ["C", 1.0, 0.5, 0.396], ["C", 0.1667, 0.8333, 0.396], ["C", 0.0, 0.0, 0.396], ["C", 0.1667, 0.3333, 0.396], ["C", 0.3333, 0.6667, 0.396], ["C", 0.3333, 0.1667, 0.396], ["C", 0.5, 0.5, 0.396], ["C", 0.6667, 0.8333, 0.396], ["C", 0.5, 1.0, 0.396], ["C", 0.6667, 0.3333, 0.396], ["C", 0.8333, 0.6667, 0.396], ["C", 0.8333, 0.1667, 0.396], ["Si", 1.0, 0.5, 0.357], ["Si", 0.1667, 0.8333, 0.357], ["Si", 0.0, 0.0, 0.357], ["Si", 0.1667, 0.3333, 0.357], ["Si", 0.3333, 0.6667, 0.357], ["Si", 0.3333, 0.1667, 0.357], ["Si", 0.5, 0.5, 0.357], ["Si", 0.6667, 0.8333, 0.357], ["Si", 0.5, 1.0, 0.357], ["Si", 0.6667, 0.3333, 0.357], ["Si", 0.8333, 0.6667, 0.357], ["Si", 0.8333, 0.1667, 0.357], ["C", 0.1667, 0.6667, 0.344], ["C", 0.3333, 0.0, 0.344], ["C", 0.1667, 0.1667, 0.344], ["C", 0.3333, 0.5, 0.344], ["C", 0.5, 0.8333, 0.344], ["C", 0.5, 0.3333, 0.344], ["C", 0.6667, 0.6667, 0.344], ["C", 0.8333, 0.0, 0.344], ["C", 0.6667, 0.1667, 0.344], ["C", 0.8333, 0.5, 0.344], ["C", 0.0, 0.8333, 0.344], ["C", 0.0, 0.3333, 0.344], ["H", 0.1667, 0.6667, 0.3219], ["H", 0.3333, 0.0, 0.3219], ["H", 0.1667, 0.1667, 0.3219], ["H", 0.3333, 0.5, 0.3219], ["H", 0.5, 0.8333, 0.3219], ["H", 0.5, 0.3333, 0.3219], ["H", 0.6667, 0.6667, 0.3219], ["H", 0.8333, 0.0, 0.3219], ["H", 0.6667, 0.1667, 0.3219], ["H", 0.8333, 0.5, 0.3219], ["H", 0.0, 0.8333, 0.3219], ["H", 0.0, 0.3333, 0.3219], ["Si", 0.0051, 0.5011, 0.9995], ["Si", 0.1649, 0.824, 0.9982], ["Si", 0.0075, 0.0021, 0.9993], ["Si", 0.169, 0.3329, 0.0014], ["Si", 0.3341, 0.6722, 0.0024], ["Si", 0.329, 0.1634, 0.0005], ["Si", 0.4886, 0.4993, 0.9984], ["Si", 0.6699, 0.8325, 0.9989], ["Si", 0.5001, 0.9992, 0.0069], ["Si", 0.6667, 0.3377, 0.9993], ["Si", 0.833, 0.6666, 0.9996], ["Si", 0.8349, 0.1679, 0.9988], ["C", 0.1657, 0.6653, 0.0146], ["C", 0.3315, 0.9966, 0.0126], ["C", 0.1673, 0.1665, 0.0143], ["C", 0.3313, 0.5026, 0.0143], ["C", 0.5067, 0.8362, 0.014], ["C", 0.4973, 0.3337, 0.0113], ["C", 0.6627, 0.663, 0.0118], ["C", 0.8364, 0.0007, 0.0111], ["C", 0.6675, 0.169, 0.0122], ["C", 0.8351, 0.5002, 0.0123], ["C", 0.0012, 0.8325, 0.0121], ["C", 0.9995, 0.3314, 0.0125], ["Si", 0.1654, 0.6658, 0.0523], ["Si", 0.332, 0.9987, 0.0523], ["Si", 0.1665, 0.1667, 0.0523], ["Si", 0.3327, 0.5002, 0.0523], ["Si", 0.5014, 0.8334, 0.0528], ["Si", 0.4993, 0.3343, 0.0511], ["Si", 0.6655, 0.6655, 0.0511], ["Si", 0.8347, 0.0001, 0.051], ["Si", 0.6674, 0.1675, 0.0522], ["Si", 0.834, 0.5005, 0.0513], ["Si", 0.0002, 0.8327, 0.0511], ["Si", 0.0002, 0.333, 0.0515], ["C", 0.1667, 0.5, 0.0647], ["C", 0.3333, 0.8333, 0.0647], ["C", 0.1667, 1.0, 0.0647], ["C", 0.3333, 0.3333, 0.0647], ["C", 0.5, 0.6667, 0.0647], ["C", 0.5, 0.1667, 0.0647], ["C", 0.6667, 0.5, 0.0647], ["C", 0.8333, 0.8333, 0.0647], ["C", 0.6667, 1.0, 0.0647], ["C", 0.8333, 0.3333, 0.0647], ["C", 0.0, 0.6667, 0.0647], ["C", 0.0, 0.1667, 0.0647], ["Si", 0.1667, 0.5, 0.1037], ["Si", 0.3333, 0.8333, 0.1037], ["Si", 0.1667, 1.0, 0.1037], ["Si", 0.3333, 0.3333, 0.1037], ["Si", 0.5, 0.6667, 0.1037], ["Si", 0.5, 0.1667, 0.1037], ["Si", 0.6667, 0.5, 0.1037], ["Si", 0.8333, 0.8333, 0.1037], ["Si", 0.6667, 1.0, 0.1037], ["Si", 0.8333, 0.3333, 0.1037], ["Si", 0.0, 0.6667, 0.1037], ["Si", 0.0, 0.1667, 0.1037], ["C", 0.1667, 0.6667, 0.1167], ["C", 0.3333, 0.0, 0.1167], ["C", 0.1667, 0.1667, 0.1167], ["C", 0.3333, 0.5, 0.1167], ["C", 0.5, 0.8333, 0.1167], ["C", 0.5, 0.3333, 0.1167], ["C", 0.6667, 0.6667, 0.1167], ["C", 0.8333, 0.0, 0.1167], ["C", 0.6667, 0.1667, 0.1167], ["C", 0.8333, 0.5, 0.1167], ["C", 0.0, 0.8333, 0.1167], ["C", 0.0, 0.3333, 0.1167], ["Si", 0.1667, 0.6667, 0.1556], ["Si", 0.3333, 0.0, 0.1556], ["Si", 0.1667, 0.1667, 0.1556], ["Si", 0.3333, 0.5, 0.1556], ["Si", 0.5, 0.8333, 0.1556], ["Si", 0.5, 0.3333, 0.1556], ["Si", 0.6667, 0.6667, 0.1556], ["Si", 0.8333, 0.0, 0.1556], ["Si", 0.6667, 0.1667, 0.1556], ["Si", 0.8333, 0.5, 0.1556], ["Si", 0.0, 0.8333, 0.1556], ["Si", 0.0, 0.3333, 0.1556], ["C", 1.0, 0.5, 0.1684], ["C", 0.1667, 0.8333, 0.1684], ["C", 0.0, 0.0, 0.1684], ["C", 0.1667, 0.3333, 0.1684], ["C", 0.3333, 0.6667, 0.1684], ["C", 0.3333, 0.1667, 0.1684], ["C", 0.5, 0.5, 0.1684], ["C", 0.6667, 0.8333, 0.1684], ["C", 0.5, 1.0, 0.1684], ["C", 0.6667, 0.3333, 0.1684], ["C", 0.8333, 0.6667, 0.1684], ["C", 0.8333, 0.1667, 0.1684], ["Si", 1.0, 0.5, 0.2074], ["Si", 0.1667, 0.8333, 0.2074], ["Si", 0.0, 0.0, 0.2074], ["Si", 0.1667, 0.3333, 0.2074], ["Si", 0.3333, 0.6667, 0.2074], ["Si", 0.3333, 0.1667, 0.2074], ["Si", 0.5, 0.5, 0.2074], ["Si", 0.6667, 0.8333, 0.2074], ["Si", 0.5, 1.0, 0.2074], ["Si", 0.6667, 0.3333, 0.2074], ["Si", 0.8333, 0.6667, 0.2074], ["Si", 0.8333, 0.1667, 0.2074], ["C", 0.1667, 0.6667, 0.2204], ["C", 0.3333, 0.0, 0.2204], ["C", 0.1667, 0.1667, 0.2204], ["C", 0.3333, 0.5, 0.2204], ["C", 0.5, 0.8333, 0.2204], ["C", 0.5, 0.3333, 0.2204], ["C", 0.6667, 0.6667, 0.2204], ["C", 0.8333, 0.0, 0.2204], ["C", 0.6667, 0.1667, 0.2204], ["C", 0.8333, 0.5, 0.2204], ["C", 0.0, 0.8333, 0.2204], ["C", 0.0, 0.3333, 0.2204], ["H", 0.1667, 0.6667, 0.2424], ["H", 0.3333, 0.0, 0.2424], ["H", 0.1667, 0.1667, 0.2424], ["H", 0.3333, 0.5, 0.2424], ["H", 0.5, 0.8333, 0.2424], ["H", 0.5, 0.3333, 0.2424], ["H", 0.6667, 0.6667, 0.2424], ["H", 0.8333, 0.0, 0.2424], ["H", 0.6667, 0.1667, 0.2424], ["H", 0.8333, 0.5, 0.2424], ["H", 0.0, 0.8333, 0.2424], ["H", 0.0, 0.3333, 0.2424], ["B", 0.1606, 0.0648, 0.682], ["O", 0.3197, 0.7652, 0.7201], ["O", 0.7372, 0.3612, 0.7844], ["B", 0.764, 0.6268, 0.9415], ["O", 0.613, 0.2986, 0.6822], ["O", 0.5404, 0.1398, 0.6445], ["O", 0.1925, 0.6895, 0.8148], ["O", 0.5281, 0.037, 0.6004], ["O", 0.3413, 0.6064, 0.7661], ["Ti", 0.3024, 0.7098, 0.634], ["O", 0.7044, 0.6986, 0.929], ["O", 0.5156, 0.8927, 0.6398], ["B", 0.6935, 0.7841, 0.7958], ["B", 0.261, 0.1988, 0.7272], ["B", 0.6614, 0.5837, 0.6095], ["B", 0.5252, 0.8262, 0.898], ["O", 0.7594, 0.5095, 0.929], ["O", 0.6669, 0.335, 0.5958], ["O", 0.203, 0.2757, 0.7388], ["B", 0.9915, 0.1992, 0.8803], ["B", 0.5866, 0.1689, 0.6732], ["Ti", 0.9646, 0.7717, 0.6799], ["B", 0.8865, 0.1642, 0.6246], ["O", 0.8074, 0.5969, 0.768], ["O", 0.765, 0.0763, 0.9218], ["O", 0.667, 0.3417, 0.9661], ["Ti", 0.7099, 0.2483, 0.6224], ["O", 0.4686, 0.85, 0.7821], ["O", 0.1353, 0.821, 0.5963], ["O", 0.4481, 0.4998, 0.9651], ["O", 0.6301, 0.9418, 0.8832], ["O", 0.3233, 0.2895, 0.8199], ["O", 0.9934, 0.4966, 0.5963], ["B", 0.1605, 0.1589, 0.9053], ["O", 0.655, 0.1366, 0.8068], ["O", 0.176, 0.3426, 0.5973], ["O", 0.3244, 0.69, 0.5975], ["Ti", 0.1918, 0.6455, 0.9464], ["O", 0.3977, 0.8771, 0.8368], ["B", 0.7425, 0.3881, 0.9416], ["O", 0.3064, 0.7466, 0.6766], ["O", 0.2728, 0.2753, 0.8922], ["O", 0.995, 0.9741, 0.6], ["O", 0.3499, 0.7065, 0.9702], ["O", 0.2987, 0.4722, 0.7068], ["O", 0.3528, 0.4566, 0.8579], ["O", 0.193, 0.3371, 0.9682], ["B", 0.2417, 0.3502, 0.8731], ["O", 0.0894, 0.725, 0.6975], ["B", 0.2197, 0.742, 0.6991], ["B", 0.4079, 0.7706, 0.6982], ["O", 0.3187, 0.9157, 0.6323], ["B", 0.2546, 0.7215, 0.8872], ["O", 0.7922, 0.6293, 0.6921], ["O", 0.4568, 0.4733, 0.6722], ["O", 0.1878, 0.7139, 0.8629], ["O", 0.0335, 0.953, 0.693], ["O", 0.8315, 0.6709, 0.9665], ["B", 0.1565, 0.2956, 0.6235], ["O", 0.8268, 0.1762, 0.9658], ["O", 0.7305, 0.4067, 0.7365], ["O", 0.0119, 0.7323, 0.7971], ["Ti", 0.6493, 0.9395, 0.6671], ["B", 0.107, 0.682, 0.7936], ["O", 0.2979, 0.1281, 0.599], ["O", 0.1164, 0.6225, 0.7692], ["B", 0.8786, 0.7012, 0.7875], ["O", 0.0415, 0.0176, 0.966], ["O", 0.8436, 0.1901, 0.5983], ["O", 0.1344, 0.455, 0.7414], ["B", 0.2004, 0.5686, 0.7594], ["Ti", 0.6663, 0.4511, 0.7059], ["B", 0.3064, 0.4564, 0.9546], ["B", 0.3667, 0.4708, 0.6517], ["O", 0.3938, 0.7486, 0.8865], ["O", 0.2665, 0.5173, 0.9349], ["O", 0.5299, 0.5064, 0.597], ["O", 0.5033, 0.1556, 0.7742], ["O", 0.7923, 0.9018, 0.6559], ["O", 0.026, 0.5096, 0.9661], ["Ti", 0.1748, 0.9708, 0.6214], ["B", 0.6436, 0.7753, 0.9396], ["O", 0.1896, 0.0898, 0.9254], ["O", 0.1814, 0.6994, 0.9115], ["O", 0.9813, 0.8068, 0.6424], ["O", 0.6137, 0.0738, 0.6859], ["O", 0.0195, 0.2014, 0.6333], ["Ti", 0.553, 0.9415, 0.8136], ["B", 0.9878, 0.5077, 0.6241], ["O", 0.8506, 0.1579, 0.8761], ["O", 0.7747, 0.1237, 0.6422], ["O", 0.334, 0.1489, 0.7427], ["O", 0.3036, 0.1374, 0.9675], ["B", 0.4194, 0.465, 0.699], ["O", 0.8197, 0.7799, 0.7974], ["B", 0.3869, 0.4242, 0.8336], ["O", 0.7861, 0.3028, 0.9289], ["B", 0.4671, 0.7257, 0.7742], ["O", 0.1704, 0.8038, 0.9655], ["O", 0.7983, 0.6459, 0.5959], ["O", 0.449, 0.345, 0.775], ["B", 0.6336, 0.219, 0.7883], ["O", 0.1025, 0.3191, 0.8681], ["O", 0.1971, 0.0628, 0.6553], ["B", 0.4238, 0.3785, 0.7999], ["B", 0.1749, 0.0794, 0.953], ["O", 0.6798, 0.6343, 0.6353], ["O", 0.6699, 0.8321, 0.9658], ["O", 0.6695, 0.8624, 0.8156], ["B", 0.7483, 0.0591, 0.8937], ["O", 0.4901, 0.5118, 0.8141], ["O", 0.2507, 0.1739, 0.6994], ["O", 0.8593, 0.4096, 0.6371], ["O", 0.5051, 0.451, 0.7182], ["B", 0.7597, 0.4553, 0.7632], ["B", 0.2598, 0.7624, 0.8382], ["B", 0.7939, 0.187, 0.939], ["O", 0.5938, 0.7201, 0.7747], ["B", 0.2131, 0.4008, 0.7292], ["O", 0.5515, 0.7946, 0.9236], ["B", 0.4263, 0.2151, 0.7642], ["B", 0.4685, 0.9908, 0.6286], ["O", 0.105, 0.5988, 0.6389], ["Ti", 0.8223, 0.8234, 0.6255], ["O", 0.6984, 0.8392, 0.5985], ["O", 0.0212, 0.1151, 0.8978], ["O", 0.3724, 0.5936, 0.6435], ["O", 0.5429, 0.8, 0.6941], ["O", 0.2652, 0.3394, 0.6418]]}, "definitions": "The barrier for holes is the channel's valence edge less the insulator's, and that for electrons is the insulator's conduction edge less the channel's. By our own rule, the glass's valence edge passes over one filled level for every 20 anions, which in oxides usually puts it 0.2 to 0.7 eV under the highest, and with nitrogen can put it further. Its conduction edge passes over up to as many empty levels that are spread over fewer than ten atoms.", "run_times": ["r²SCAN and HSE06 on the channel's crystal (8 atoms): 8 s on 16 vCPUs (Intel Xeon).", "melt, quench and vibrations of the glass with PET-MAD, 6 runs (130 atoms): 1,421 to 1,975 s each on 4 vCPUs (Intel Xeon).", "r²SCAN relaxation of the glass in the DFT code, 6 runs (130 atoms): 247 to 1,695 s each on 16 vCPUs (AMD EPYC, Intel Xeon).", "levels of the glass in the DFT code, once with HSE06 and twice with dielectric-dependent PBE0, 6 runs (130 atoms): 277 to 676 s each on 16 vCPUs (AMD EPYC).", "melt and quench of the insulator on the channel with PET-MAD, 10 runs (297 atoms): 722 to 1,827 s each on 16 vCPUs (AMD EPYC, Intel Xeon).", "r²SCAN relaxation of the stack in the DFT code, 10 runs (393 atoms): 188 to 822 s each on 16 vCPUs (AMD EPYC, Intel Xeon)."]}